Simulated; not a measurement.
{"material": "amorphous SiO₂/largely crystalline HfO₂ with an oxide layer of 75% Nd and 25% In", "family": "dipole layers between amorphous silica and largely crystalline hafnia", "design": {"dopant": "In", "codopant": "Nd", "share": 75}, "added_cations_1e14_per_cm2": {"In": 1.81, "Nd": 5.44}, "method": "Learned potentials made this structure. NEP89 quenched the two films, and PET-MAD relaxed them, and then, with every mass set to 25 u, melted the middle of the stack at 5000 K, held it at 3200 K for 4.5 ps, cooled it to 1400 K in 9 ps and then to 100 K, and relaxed it. r²SCAN in our DFT code at 500 eV (PAW, Γ point, dipole correction) then relaxed it for up to 12 steps, towards 0.12 eV/Å. Atoms tagged 0 stayed where the potentials put them, and those tagged 2 moved as one body. The undoped stacks' and crystalline oxides' values were calculated beforehand in our DFT code, with the same PAW files. A threshold shift is the vacuum step of a blank, which is the same stack with a layer of HfO₂, less this stack's. The learned potential is poor for open 4f shells, so it melted La in place of Nd, and only the DFT relaxation tells the two apart. There Nd is trivalent, with its 4f electrons held in the core, so their levels are left out of the gap.", "check_against_measurements": "This method missed its check: for six elements, differences between mean shifts were 0.32 V off, where 0.25 was allowed and predicting no change gives 0.44. That supports a large change's direction, and not its size. The other quantities are unchecked. No measured shift was compared for In. No measured shift was compared for Nd.", "limits": "There is no silicon channel, gate metal or fixed charge, and the layer was put at the interface by hand. The potentials have no explicit long-range electrostatics. PET-MAD's energies favour large dipoles more than r²SCAN's do, so it probably exaggerates differences between layers. The slab's free faces can set its gap. The melt's height is fixed by an assumed volume for each oxide, which the added thickness mostly repeats.", "note": "This is one small glass. Its step scatters from glass to glass by 0.6 to 1.2 V, depending on the layer, so only the mean of many is a prediction. A state's shares are as our DFT code divides it among the atoms, and another division would give other shares.", "caution": "Some of these results are doubtful; see the notes after them.", "zero_of_the_shifts": "The blank only adds HfO₂ to HfO₂, which should shift nothing, yet its vacuum step lies 0.26 ± 0.05 V from that of the stack with no layer, for an unknown cause. So the zero of these shifts is unsure by about that much, and those from the blank were mostly more negative than the measured ones.", "threshold_shift_of_all_cells_V": {"mean": -0.506, "standard_error": 0.07, "cells": 128, "mean_from_the_stack_with_no_layer": -0.242}, "r2SCAN": {"vacuum_step_hafnia_less_silica_eV": -1.301, "slab_gap_eV": 3.762, "highest_filled_state_shares": {"O": 0.95, "Si": 0.03, "Hf": 0.01, "Nd": 0.02, "In": 0.0}, "lowest_empty_state_shares": {"O": 0.57, "Si": 0.02, "Hf": 0.06, "Nd": 0.09, "In": 0.25}, "threshold_shift_V": 0.285, "largest_force_left_eV_per_angstrom": 0.092, "dopants": {"In": {"effective_coordination_number": 4.4, "oxygen_bond_angstrom": 2.088, "share_of_its_oxygens_on_Si": 0.43, "share_of_its_oxygens_on_Hf": 0.43}, "Nd": {"effective_coordination_number": 5.62, "oxygen_bond_angstrom": 2.382, "share_of_its_oxygens_on_Si": 0.41, "share_of_its_oxygens_on_Hf": 0.69}}, "Si_O_Si_bridges": 41, "oxygens_on_one_Si": 14, "O_O_bonds": 0}, "structure_from_the_learned_potentials": {"cell_angstrom": [10.5, 10.5, 29.0], "elements": "O Si O O O Si Si Si Si O O Si O O O O Si O O O O O O Si O Si O O O O O Si O O O O Si O O Si O O Si O Si Si O O O Si Si Si Si O Si Si O Si O O O Si Si O O O O O O O O O O Hf O O O Hf Hf Hf O O O Hf O O O O Hf Hf Hf Hf O Hf Hf O O O O O Hf Hf O O O Hf Hf Hf O O O O O O O Hf O O O O O O O Hf O O Hf Hf Hf O O Hf O O O O Hf O O O O O O Hf O O O O Nd In O Nd O O In Nd O Nd Nd O O O Nd O", "tags": "10011101111111000001100011010111011110101011100001010001110100000111000122221112212121111111212211222121222122221112111221121212211122112211221211111111111111111111", "positions_angstrom": [[3.827, 1.629, 11.523], [4.524, 10.298, 5.728], [1.972, 4.996, 6.274], [3.114, 0.048, 9.531], [3.994, 3.69, 13.455], [4.39, 3.041, 12.048], [3.104, 3.962, 6.844], [0.399, 8.349, 16.801], [5.952, 9.319, 11.15], [0.893, 8.23, 10.341], [9.075, 9.85, 12.359], [1.655, 0.113, 13.009], [1.541, 4.921, 10.372], [7.811, 3.844, 10.704], [4.598, 0.019, 7.366], [3.506, 0.895, 5.064], [0.924, 6.164, 6.739], [7.426, 4.479, 6.121], [9.435, 8.549, 8.438], [3.727, 5.62, 17.546], [8.6, 1.845, 11.902], [1.912, 10.171, 6.669], [0.801, 6.593, 8.308], [9.848, 1.529, 6.072], [0.454, 6.687, 12.518], [7.872, 6.805, 10.999], [3.828, 8.836, 5.504], [7.672, 3.643, 13.552], [4.62, 3.964, 6.177], [5.942, 2.676, 11.945], [2.94, 7.164, 11.722], [10.404, 7.542, 9.283], [3.237, 8.404, 8.022], [5.413, 10.048, 14.997], [6.774, 0.192, 11.215], [6.882, 6.04, 9.938], [2.651, 1.23, 10.502], [7.57, 10.186, 7.321], [8.209, 6.1, 12.386], [2.565, 8.672, 6.548], [1.472, 0.829, 11.542], [9.697, 3.078, 6.478], [7.469, 3.009, 12.095], [4.956, 9.209, 12.423], [1.456, 7.752, 11.818], [2.15, 1.126, 5.947], [9.974, 0.565, 7.385], [9.91, 5.659, 6.355], [6.497, 2.114, 6.708], [2.781, 4.124, 9.794], [7.138, 0.727, 6.137], [8.403, 0.323, 11.292], [8.919, 4.444, 6.827], [8.658, 4.427, 8.445], [4.135, 9.626, 8.65], [7.299, 4.606, 9.338], [5.263, 9.141, 9.686], [4.306, 9.609, 13.899], [6.092, 4.233, 8.323], [2.271, 2.558, 9.675], [2.488, 2.455, 6.843], [8.942, 10.105, 8.203], [6.124, 3.7, 6.78], [1.508, 7.546, 6.065], [8.492, 1.073, 5.292], [7.067, 8.16, 11.26], [8.862, 0.21, 9.722], [9.314, 6.704, 10.18], [3.309, 4.565, 8.309], [6.03, 0.002, 5.192], [0.724, 1.404, 5.215], [4.026, 4.181, 10.891], [3.634, 2.723, 22.118], [5.384, 3.839, 22.399], [0.137, 5.25, 21.917], [5.377, 5.21, 23.868], [9.997, 6.972, 16.875], [7.141, 3.328, 19.576], [8.662, 5.653, 17.732], [7.137, 1.256, 23.508], [7.134, 10.5, 21.926], [1.692, 9.233, 20.34], [1.883, 10.46, 23.88], [3.594, 7.202, 16.162], [7.131, 7.974, 22.109], [8.66, 1.613, 15.248], [7.354, 7.417, 17.919], [6.992, 5.175, 18.88], [6.956, 7.028, 19.896], [3.042, 1.93, 19.838], [0.42, 5.674, 19.954], [10.181, 2.685, 18.472], [3.622, 5.25, 21.917], [7.499, 3.28, 15.556], [8.887, 3.838, 22.402], [8.88, 5.213, 23.869], [3.568, 3.076, 18.367], [5.237, 3.778, 20.332], [8.889, 10.461, 23.878], [5.384, 10.461, 23.882], [5.381, 9.091, 22.409], [3.715, 5.061, 19.516], [3.631, 10.499, 21.925], [0.789, 2.578, 16.79], [0.136, 2.723, 22.12], [3.627, 6.501, 23.502], [1.884, 3.841, 22.405], [0.054, 10.186, 19.723], [0.136, 0.001, 21.921], [0.13, 7.975, 22.112], [5.388, 2.403, 23.928], [1.876, 7.654, 23.932], [9.013, 3.635, 20.275], [6.954, 10.084, 17.532], [1.112, 1.502, 19.475], [3.635, 1.254, 23.508], [9.116, 6.514, 19.72], [8.817, 9.199, 20.295], [5.928, 8.973, 20.128], [1.887, 2.403, 23.936], [5.382, 7.651, 23.93], [2.173, 6.494, 19.704], [9.037, 1.097, 19.196], [7.129, 6.504, 23.498], [10.481, 9.446, 17.908], [7.127, 5.249, 21.913], [6.523, 8.367, 16.284], [8.882, 9.091, 22.405], [0.136, 1.252, 23.509], [10.486, 4.707, 18.279], [4.638, 8.692, 17.195], [7.312, 10.39, 19.462], [7.138, 2.724, 22.115], [8.877, 7.653, 23.929], [5.642, 2.918, 16.02], [8.185, 5.166, 15.822], [1.88, 9.091, 22.406], [3.63, 7.974, 22.118], [5.536, 6.86, 15.426], [1.967, 3.942, 20.293], [1.881, 5.211, 23.879], [8.885, 2.404, 23.935], [3.67, 0.372, 18.896], [0.13, 6.505, 23.502], [0.086, 4.286, 13.885], [1.383, 9.065, 12.767], [0.569, 0.806, 13.995], [2.953, 5.713, 14.94], [10.282, 4.624, 11.644], [9.21, 10.172, 14.419], [6.261, 1.565, 19.194], [4.314, 6.213, 13.101], [7.963, 8.577, 14.931], [1.964, 8.005, 17.074], [0.029, 2.578, 14.899], [5.053, 0.793, 17.089], [5.025, 6.561, 19.926], [3.32, 3.829, 16.002], [3.582, 8.493, 19.3], [3.563, 8.255, 14.367], [0.128, 8.828, 15.277], [3.137, 0.264, 13.721], [9.469, 6.708, 14.377], [8.276, 3.291, 17.663]]}, "structure_after_r2SCAN": {"cell_angstrom": [10.5, 10.5, 29.0], "elements": "O Si O O O Si Si Si Si O O Si O O O O Si O O O O O O Si O Si O O O O O Si O O O O Si O O Si O O Si O Si Si O O O Si Si Si Si O Si Si O Si O O O Si Si O O O O O O O O O O Hf O O O Hf Hf Hf O O O Hf O O O O Hf Hf Hf Hf O Hf Hf O O O O O Hf Hf O O O Hf Hf Hf O O O O O O O Hf O O O O O O O Hf O O Hf Hf Hf O O Hf O O O O Hf O O O O O O Hf O O O O Nd In O Nd O O In Nd O Nd Nd O O O Nd O", "tags": "10011101111111000001100011010111011110101011100001010001110100000111000122221112212121111111212211222121222122221112111221121212211122112211221211111111111111111111", "positions_angstrom": [[3.873, 1.564, 11.469], [4.524, 10.298, 5.728], [1.972, 4.996, 6.274], [3.09, -0.006, 9.534], [4.122, 3.574, 13.397], [4.444, 2.977, 11.952], [3.104, 3.962, 6.844], [0.474, 8.166, 16.587], [6.008, 9.309, 11.084], [0.885, 8.238, 10.297], [9.169, 9.83, 12.28], [1.706, 0.034, 12.957], [1.488, 4.86, 10.283], [7.906, 3.866, 10.663], [4.598, 0.019, 7.366], [3.506, 0.895, 5.064], [0.924, 6.164, 6.739], [7.426, 4.479, 6.121], [9.435, 8.549, 8.438], [3.815, 5.401, 17.27], [8.65, 1.84, 11.838], [1.912, 10.171, 6.669], [0.801, 6.593, 8.308], [9.848, 1.529, 6.072], [0.459, 6.643, 12.41], [7.892, 6.798, 10.958], [3.828, 8.836, 5.504], [7.597, 3.58, 13.45], [4.62, 3.964, 6.177], [5.985, 2.678, 11.67], [2.952, 7.067, 11.56], [10.401, 7.54, 9.261], [3.237, 8.404, 8.022], [5.467, 9.868, 14.846], [6.806, 0.187, 11.252], [6.862, 6.029, 9.938], [2.658, 1.202, 10.48], [7.57, 10.186, 7.321], [8.211, 6.079, 12.336], [2.565, 8.672, 6.548], [1.491, 0.845, 11.545], [9.697, 3.078, 6.478], [7.493, 2.972, 11.989], [4.97, 9.1, 12.298], [1.495, 7.685, 11.725], [2.15, 1.126, 5.947], [9.974, 0.565, 7.385], [9.91, 5.659, 6.355], [6.497, 2.114, 6.708], [2.759, 4.092, 9.768], [7.138, 0.727, 6.137], [8.442, 0.306, 11.268], [8.919, 4.444, 6.827], [8.658, 4.427, 8.445], [4.135, 9.626, 8.65], [7.302, 4.611, 9.324], [5.327, 9.172, 9.619], [4.325, 9.47, 13.77], [6.092, 4.233, 8.323], [2.314, 2.515, 9.629], [2.488, 2.455, 6.843], [8.942, 10.105, 8.203], [6.124, 3.7, 6.78], [1.508, 7.546, 6.065], [8.492, 1.073, 5.292], [7.175, 8.202, 11.144], [8.854, 0.23, 9.695], [9.316, 6.657, 10.122], [3.309, 4.565, 8.309], [6.03, 0.002, 5.192], [0.724, 1.404, 5.215], [3.982, 4.167, 10.889], [3.691, 2.531, 21.813], [5.441, 3.647, 22.094], [0.194, 5.057, 21.612], [5.434, 5.018, 23.563], [10.085, 6.786, 16.684], [7.204, 3.126, 19.301], [8.725, 5.483, 17.508], [7.194, 1.064, 23.204], [7.192, 10.308, 21.622], [1.739, 9.038, 20.04], [1.94, 10.268, 23.576], [3.607, 7.019, 15.956], [7.189, 7.781, 21.805], [8.66, 1.501, 15.059], [7.408, 7.238, 17.677], [7.058, 4.986, 18.651], [7.005, 6.842, 19.636], [3.125, 1.736, 19.543], [0.503, 5.53, 19.672], [10.262, 2.512, 18.201], [3.68, 5.058, 21.612], [7.486, 3.135, 15.416], [8.945, 3.646, 22.097], [8.938, 5.021, 23.564], [3.62, 2.844, 18.054], [5.273, 3.569, 20.031], [8.947, 10.268, 23.574], [5.442, 10.269, 23.577], [5.439, 8.899, 22.104], [3.78, 4.877, 19.226], [3.688, 10.307, 21.62], [0.87, 2.477, 16.512], [0.194, 2.531, 21.815], [3.685, 6.309, 23.198], [1.942, 3.648, 22.101], [0.124, 10.022, 19.438], [0.193, -0.191, 21.616], [0.188, 7.783, 21.808], [5.445, 2.211, 23.624], [1.934, 7.462, 23.627], [9.07, 3.442, 19.993], [7.011, 9.899, 17.256], [1.183, 1.323, 19.176], [3.693, 1.062, 23.204], [9.18, 6.342, 19.479], [8.884, 9.017, 20.004], [5.961, 8.802, 19.85], [1.944, 2.211, 23.631], [5.439, 7.459, 23.626], [2.266, 6.327, 19.41], [9.089, 0.926, 18.913], [7.186, 6.312, 23.193], [10.498, 9.306, 17.618], [7.184, 5.057, 21.608], [6.553, 8.172, 16.041], [8.94, 8.899, 22.1], [0.194, 1.06, 23.204], [10.544, 4.529, 18.038], [4.692, 8.462, 17.0], [7.386, 10.2, 19.169], [7.196, 2.532, 21.81], [8.935, 7.461, 23.625], [5.637, 2.695, 15.87], [8.195, 5.037, 15.627], [1.937, 8.899, 22.101], [3.687, 7.782, 21.814], [5.537, 6.701, 15.128], [2.02, 3.763, 19.992], [1.938, 5.019, 23.574], [8.943, 2.212, 23.631], [3.696, 0.151, 18.626], [0.187, 6.313, 23.198], [0.032, 4.226, 13.692], [1.485, 9.003, 12.656], [0.633, 0.665, 13.991], [2.908, 5.577, 14.729], [10.214, 4.65, 11.502], [9.277, 10.011, 14.341], [6.305, 1.361, 18.921], [4.271, 6.079, 12.977], [8.041, 8.385, 14.749], [2.031, 7.847, 16.93], [-0.003, 2.497, 14.656], [5.116, 0.593, 16.896], [5.074, 6.379, 19.636], [3.389, 3.65, 15.775], [3.658, 8.301, 19.068], [3.559, 8.122, 14.206], [0.211, 8.591, 15.048], [3.2, 0.175, 13.655], [9.53, 6.551, 14.261], [8.331, 3.123, 17.427]]}, "notes_on_the_results": {"known_limit": "Where our DFT code holds a lanthanide's 4f shell in the core, it uses pslibrary's PAW files with an added f projector. That projector was set by agreement with VASP, so a repeat in VASP isn't wholly independent. "}, "run_times": ["melt and quench of 2 cells with the learned potential PET-MAD, 64 runs (164 atoms): 2,383 to 6,488 s each on 4 vCPUs (AMD EPYC, Intel Xeon).", "r²SCAN relaxation in our DFT code, 128 runs (164 atoms): 178 to 1,226 s each on 16 vCPUs (AMD EPYC, Intel Xeon).", "HSE06 single point in our DFT code, 4 runs (164 atoms): 500 to 1,017 s each on 16 vCPUs (AMD EPYC, Intel Xeon)."]}